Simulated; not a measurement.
{"formula": "SrCdSbBr", "space_group": "R-3m", "property": "effective masses", "method": {"name": "r²SCAN+rVV10 without spin–orbit coupling or phonons, as the bare bands' conductivity masses, averaged over each edge's carriers at 300 K", "program": "The DFT code and BoltzTraP2 26.3.1", "known_error": "In our tests against HSE06 with spin–orbit coupling, r²SCAN's mean masses were 8% off for the electrons of 12 semiconductors and 13% off for the holes of nine, which were mostly too light."}, "notes": ["A carrier's mass is the harmonic mean over directions.", "The distance to the next band is the least at one k-point, among the states within 0.1 eV of the edge.", "Spin–orbit coupling on its heavy atoms can change the masses markedly.", "Spin–orbit coupling splits a degenerate valence top, and can make the holes' density-of-states mass lighter.", "Coordinates of k are in the reciprocal axes of the conventional cell.", "The remaining notes are on the crystal's structure and ground state.", "Without spin–orbit coupling, a narrow gap in r²SCAN+rVV10 of a compound of Sb, Te, Hg or Tl can be too wide as well as too narrow.", "With spin–orbit coupling a gap in r²SCAN+rVV10 is usually too narrow, so it needn't be nearer the real one than the gap without."], "structure": {"cell": {"a": 4.735, "c": 39.291}, "sites": [["Sr", "6c", 0, 0, 0.1003], ["Cd", "6c", 0, 0, 0.3073], ["Sb", "6c", 0, 0, 0.3829], ["Br", "6c", 0, 0, 0.1981]], "relaxed_in": "r²SCAN+rVV10", "starting_structure": "a calculated one from the Alexandria database"}, "values": {"electron_mass_mₑ": 0.13, "electron_masses_by_direction_mₑ": {"in the ab plane": 0.087, "along c": 21}, "electron_density_of_states_mass_mₑ": 0.33, "effective_density_of_conduction_states_at_300_K_per_cm3": 4.8e+18, "conduction_bottom_at": "zone-boundary point k = (0, 0, 1.5)", "distance_to_the_next_conduction_band_eV": 0.95, "hole_mass_mₑ": 0.66, "hole_masses_by_direction_mₑ": {"in the ab plane": 0.45, "along c": 25}, "hole_density_of_states_mass_mₑ": 1.6, "effective_density_of_valence_states_at_300_K_per_cm3": 5.2e+19, "valence_top_at": "Γ", "distance_to_the_next_valence_band_eV": 0.0}, "ground_state": {"method": "r²SCAN+rVV10", "program": "dft", "energy_above_hull_meV_per_atom": 25, "magnetic_order": "none"}, "notes_on_the_results": {"notes": ["Two bands meet at the valence top, to within 5 meV."]}, "run_times": {"this_property": ["r²SCAN+rVV10 single point with band energies (8 atoms, 100 k-points, bands at 42 k-points): 49 s on 4 vCPUs (Intel Xeon).", "r²SCAN+rVV10 single point with band energies, 5 runs (8 atoms, 100 k-points): from 6 s (bands at 64 k-points) to 15 s (bands at 320 k-points) on 16 vCPUs (AMD EPYC), summing to 49 s.", "BoltzTraP2, band interpolation and Boltzmann transport (8 atoms, 3 bands, 253 irreducible k-points): 16 s on 4 vCPUs (AMD EPYC).", "Together these used 17 vCPU-minutes."]}}